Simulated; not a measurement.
{"formula": "Er2S3", "space_group": "P2_1/m", "property": "relaxed structure and ground state", "method": {"name": "BEEF-vdW", "program": "VASP 6.6.1", "in_general": "The crystal is relaxed with density functional theory in VASP, a plane-wave PAW code, using BEEF-vdW, a nonlocal van der Waals functional that was trained on molecules, solids and surfaces, with spin. DFT starts from a learned potential's guess (PET-MAD or PET-OMat) where that lies near the starting structure, and from the starting structure too where the guess goes far. A few collinear magnetic orders are tried wherever a moment survives, and the relaxation keeps the starting symmetry unless such an order lowers it. All this is at 0 K, for perfectly ordered crystals, without zero-point energy, spin–orbit coupling or a Hubbard U. VASP gives the energies, forces and stresses, and our own optimiser moves the atoms and the cell, with the stress corrected for the finite cutoff.", "caveats": ["Holding 4f in the core can leave false steps in formation energy against La and Lu, which keep it in the valence. We haven't measured them in BEEF-vdW. A frozen 4f shell overstates the lanthanides' contraction. In our r²SCAN tests against measured cells, insulators' volumes were typically 2% too large with Pr or Nd and 1 to 2% too small with Dy to Tm, against 0.5% too large with Y, La or Lu.", "Our PAW files hold the 4f electrons of Er in the core, as those of a trivalent ion, so its 4f moments and levels are left out unless a method treats that shell by name."]}, "notes": ["Er is calculated as trivalent, with its 4f electrons held in the core, so their moment and levels are left out.", "Holding 4f in the core can leave false steps in formation energy against La and Lu, which keep it in the valence. We haven't measured them in BEEF-vdW. A frozen 4f shell overstates the lanthanides' contraction. In our r²SCAN tests against measured cells, insulators' volumes were typically 2% too large with Pr or Nd and 1 to 2% too small with Dy to Tm, against 0.5% too large with Y, La or Lu."], "values": {"volume_Å3_per_atom": 23.55, "density_g_per_cm3": 6.07, "formation_energy_eV_per_atom": -2.112, "band_gap_eV": 1.66, "least_direct_gap_eV": 1.66, "magnetic_order_without_4f_moments": "none"}, "structure": {"cell": {"a": 10.136, "b": 3.998, "c": 17.634, "beta": 98.62}, "sites": [["Er", "2e", 0.0122, 0.25, 0.1001], ["Er", "2e", 0.3114, 0.25, 0.4798], ["Er", "2e", 0.3124, 0.25, 0.7794], ["Er", "2e", 0.376, 0.25, 0.0704], ["Er", "2e", 0.6707, 0.25, 0.718], ["Er", "2e", 0.9512, 0.25, 0.3855], ["S", "2e", 0.1331, 0.25, 0.9693], ["S", "2e", 0.1813, 0.25, 0.3193], ["S", "2e", 0.2307, 0.25, 0.6277], ["S", "2e", 0.4481, 0.25, 0.9246], ["S", "2e", 0.4922, 0.25, 0.232], ["S", "2e", 0.5488, 0.25, 0.5759], ["S", "2e", 0.7906, 0.25, 0.8676], ["S", "2e", 0.8619, 0.25, 0.2169], ["S", "2e", 0.8843, 0.25, 0.5319]], "relaxed_in": "BEEF-vdW", "starting_structure": "a measured one from the Crystallography Open Database", "before_relaxation": {"space_group": "P2_1/m", "cell": {"a": 10.072, "b": 3.976, "c": 17.389, "beta": 98.66}, "sites": [["Er", "2e", 0.0132, 0.25, 0.1014], ["Er", "2e", 0.311, 0.25, 0.4794], ["Er", "2e", 0.313, 0.25, 0.7796], ["Er", "2e", 0.3755, 0.25, 0.07], ["Er", "2e", 0.6705, 0.25, 0.7188], ["Er", "2e", 0.9508, 0.25, 0.3849], ["S", "2e", 0.1331, 0.25, 0.9685], ["S", "2e", 0.1795, 0.25, 0.3171], ["S", "2e", 0.2321, 0.25, 0.6269], ["S", "2e", 0.4474, 0.25, 0.9244], ["S", "2e", 0.4925, 0.25, 0.2323], ["S", "2e", 0.5481, 0.25, 0.5762], ["S", "2e", 0.7892, 0.25, 0.8688], ["S", "2e", 0.863, 0.25, 0.2176], ["S", "2e", 0.8847, 0.25, 0.5335]]}}, "measured": ["Measured at an unlisted temperature: a = 10.072 Å, b = 3.976 Å, c = 17.389 Å and β = 98.66° (Journal of Alloys and Compounds 323, 91, 2001; COD 1526828). The relaxed volume is 2.6% larger. In the measured cell, the relaxed fractional coordinates put every atom within 0.04 Å of its measured place."], "notes_on_the_results": {"notes": ["Relaxed Er₂S₃: space group P2_1/m, 30 atoms in the primitive cell, 23.55 Å³ per atom, 6.07 g/cm³", "Neighbours: Er1 and Er3 have 6 S at 2.67 to 2.84 Å [ErS₆ octahedron, angles 77 to 108°]. Er2, Er4 and Er6 have 7 S at 2.67 to 2.98 Å. Er5 has 6 S at 2.62 to 2.82 Å [ErS₆ octahedron, angles 84 to 98°]. S1, S2 and S3 have 4 Er at 2.64 to 2.94 Å. S4 and S6 have 4 Er at 2.62 to 2.77 Å. S5 and S7 have 5 Er at 2.73 to 2.93 Å. S8 has 4 Er (2 at 2.68, 1 at 2.74 and 1 at 2.98 Å). S9 has 5 Er (1 at 2.77, 2 at 2.80 and 2 at 2.86 Å). The shortest Er–Er distance is 3.78 Å.", "Formation energy: −2.112 eV per atom, from hcp Er (space group P6_3/mmc) and orthorhombic S₈ (space group Fddd).", "Magnetism: no moments survive from a start with parallel spins. Er's 4f moment is left out, since its 4f electrons are held in the core.", "Band gap (BEEF-vdW): 1.66 eV, direct, at Γ."]}, "run_times": {"this_calculation": ["The learned potential PET-OMat, first guess at the structure, which DFT may not use (30 atoms): 8 s on 4 vCPUs (Intel Xeon).", "VASP, BEEF-vdW single point, 2 runs (30 atoms): 2.0 min (8 k-points, spin-polarised, light settings) and 3.6 min (30 k-points) on 32 vCPUs (AMD EPYC).", "The learned potential PET-OMat, finite-difference Hessian to precondition DFT's relaxation (30 atoms): 9 s on 4 vCPUs (Intel Xeon).", "VASP, BEEF-vdW relaxation (30 atoms, 8 k-points, 3 steps): 4.8 min on 32 vCPUs (AMD EPYC).", "VASP, BEEF-vdW single point with band energies (30 atoms, 16 k-points, bands at 57 k-points): 9.3 min on 32 vCPUs (AMD EPYC).", "Together these used 11 vCPU-hours."]}}